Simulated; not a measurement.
{"formula": "Fr2TlScBr6", "space_group": "Fm-3m", "property": "spin–orbit splittings at the band edges", "method": {"name": "r²SCAN with spin–orbit coupling", "program": "dft", "known_error": "In our tests on 11 semiconductors with no atom heavier than tellurium, r²SCAN's split-off energies were typically 5% under the measured ones (in Carrier and Wei, arXiv:cond-mat/0403409), while its gaps are usually too narrow, and its spin splittings have had only one test against measurement (Sakano et al., arXiv:1205.3005)."}, "notes": ["The bands, and so the gap, were made self-consistent with spin–orbit coupling, with no atom moved.", "The crystal has an inversion, which with time reversal keeps every level twofold, so no band's spins are split.", "The remaining notes are on the crystal's structure and ground state.", "Nearly all the compounds of Fr from which the hull is built are copies of like elements' compounds, so a missing competing phase is likelier than usual.", "The gap of a halide in r²SCAN+rVV10 is typically 25 to 35% too narrow, by our tests."], "values": {"r²SCAN_gap_without_the_coupling_eV": 3.2, "r²SCAN_gap_with_the_coupling_eV": 3.13, "valence_top_at": "L", "conduction_bottom_at": "L", "valence_spin_splitting_meV": 0, "valence_spin_splitting_coefficient_α_eV_Å": 0, "conduction_spin_splitting_meV": 0, "conduction_spin_splitting_coefficient_α_eV_Å": 0}, "structure": {"cell": {"a": 11.506}, "sites": [["Fr", "8c", 0.25, 0.25, 0.25], ["Tl", "4a", 0, 0, 0], ["Sc", "4b", 0.5, 0.5, 0.5], ["Br", "24e", 0.2709, 0, 0]], "relaxed_in": "r²SCAN+rVV10", "starting_structure": "a guess, made by putting other elements into another crystal's structure, with its cell estimated from like compounds, by learned potentials and a fit to DFT's volumes"}, "ground_state": {"method": "r²SCAN+rVV10", "program": "dft", "energy_above_hull_meV_per_atom": 22, "magnetic_order": "none"}, "notes_on_the_results": {"notes": ["Without the coupling, the conduction edge at L has three levels within 123 meV. With it, the second pair of levels there lies 154 meV higher than the first, and the third 164 meV higher. The closest fit to one threefold level has a split-off energy of 81 meV. That doesn't count as a value, since the fit misses one of the levels by 20 meV.", "Without the coupling, the valence edge isn't a threefold level that lies clear of the other bands, so it gets no split-off energy."]}, "run_times": {"this_property": ["r²SCAN single point, 2 runs (10 atoms): 4 s (3×3×3 k-mesh) and 8 s (5×5×5 k-mesh) on 4 vCPUs (AMD EPYC).", "r²SCAN single point with band energies, 2 runs (10 atoms, 3×3×3 k-mesh): 8 s (bands at 21 k-points) and 9 s (bands at 22 k-points) on 4 vCPUs (AMD EPYC).", "r²SCAN+SOC single point with band energies (10 atoms, 3×3×3 k-mesh, with a search for the band edges over many further k-points): 50 s on 16 vCPUs (AMD EPYC).", "Together these used 15 vCPU-minutes."]}}